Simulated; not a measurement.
{"formula": "RbLi(NH2)2", "space_group": "Pnma", "property": "Bader charges", "method": {"name": "r²SCAN+rVV10, with Bader's analysis of the density", "program": "our DFT code", "known_error": "In our tests on over 100 crystals, our DFT code's and VASP's mean charges of an element differed by 0.01 e in the median, and by about 0.3 e at most, in perchlorates, where our DFT code's match a calculation with all the electrons."}, "notes": ["Sites are numbered by element in the order of the structure's list, and are given only where an element's atoms differ by 0.05 e or more.", "A Bader charge is not an oxidation state: in a salt it's usually smaller, and in an alloy it also counts how the atoms share the space.", "Our own script averages the atoms' charges, and gives any maximum of the density on a bond between two like atoms of a non-metal or metalloid to those atoms.", "The remaining notes are on the crystal's structure and ground state.", "The gap in r²SCAN+rVV10 is typically 20 to 30% too narrow, by our tests."], "values": {"mean_charges_e": {"Rb": 0.83, "Li": 0.88, "N": -1.43, "H": 0.29}, "charges_of_unlike_sites_e": {"N1": -1.49, "N2": -1.36}, "mean_basin_volumes_Å3": {"Rb": 24.6, "Li": 3.2, "N": 18.8, "H": 4.2}}, "structure": {"cell": {"a": 7.62, "b": 3.788, "c": 11.358}, "sites": [["Rb", "4c", 0.1282, 0.25, 0.2412], ["Li", "4c", 0.3837, 0.25, 0.5004], ["N", "4c", 0.1158, 0.25, 0.9092], ["N", "4c", 0.1564, 0.25, 0.6087], ["H", "4c", 0.1247, 0.25, 0.8193], ["H", "4c", 0.2442, 0.25, 0.9354], ["H", "8d", 0.092, 0.0418, 0.5707]], "relaxed_in": "r²SCAN+rVV10", "starting_structure": "a calculated one from the Materials Project"}, "ground_state": {"method": "r²SCAN+rVV10", "program": "our DFT code", "energy_above_hull_meV_per_atom": 0, "magnetic_order": "none"}, "run_times": {"this_property": ["Our DFT code, r²SCAN+rVV10 single point with Bader charges (32 atoms, 120 k-points): 12 s on 16 vCPUs (AMD EPYC)."]}}